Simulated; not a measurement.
{"formula": "YNiAl4Ge2", "space_group": "R-3m", "property": "plasma frequency and Fermi velocity", "method": {"name": "r²SCAN", "program": "The DFT code and BoltzTraP2 26.3.1", "known_error": "In our tests on 28 metals, its plasma frequencies missed the measured ones by 13% in the median and were mostly too high, most of all in the magnets Fe and FeSn, at 1.7 and 2.6 times the measured."}, "notes": ["BoltzTraP2 interpolated the bands from 169 irreducible k-points. The sums over the Fermi surface are at 300 K, without spin–orbit coupling. The plasma frequency is Drude's, unscreened. All electrons are taken to have one mean free path λ, which isn't calculated. Correlations that make electrons heavier are left out."], "structure": {"cell": {"a": 4.071, "c": 30.847}, "sites": [["Y", "3a", 0, 0, 0], ["Ni", "3b", 0, 0, 0.5], ["Al", "6c", 0, 0, 0.189], ["Al", "6c", 0, 0, 0.423], ["Ge", "6c", 0, 0, 0.2764]], "relaxed_in": "r²SCAN", "starting_structure": "a calculated one from the Open Quantum Materials Database"}, "values": {"plasma_frequency_eV": 3.47, "rms_fermi_velocity_1e5_m_per_s": 7.47, "resistivity_times_mean_free_path_1e-16_ohm_m2": 32.0, "lowest_plasma_frequency_eV": 2.62, "highest_plasma_frequency_eV": 3.83, "resistivity_times_mean_free_path_along_best_axis_1e-16_ohm_m2": 25.9, "resistivity_times_mean_free_path_along_worst_axis_1e-16_ohm_m2": 61.1}, "ground_state": {"method": "r²SCAN", "program": "dft", "energy_above_hull_meV_per_atom": 0, "magnetic_order": "none"}, "notes_on_the_results": {"notes": ["The plasma frequency is 3.83 eV in the ab plane and 2.62 along c, with a root mean square of 3.47.", "The resistivity times λ is 25.9 × 10⁻¹⁶ Ω m² in the ab plane and 61.1 along c, with a harmonic mean of 32.0."]}, "run_times": {"this_property": ["r²SCAN single point with band energies (8 atoms, 392 k-points, bands at 72 k-points): 6 s on 4 vCPUs (AMD EPYC).", "r²SCAN single point with band energies, 2 runs (8 atoms, 392 k-points): 7 s (bands at 169 k-points) and 11 s (bands at 320 k-points) on 16 vCPUs (AMD EPYC).", "BoltzTraP2, band interpolation and Boltzmann transport, 2 runs (8 atoms, 6 bands): 9 s (72 irreducible k-points) and 11 s (169 irreducible k-points) on 4 vCPUs (Intel Xeon).", "Together these used 6.5 vCPU-minutes."]}}